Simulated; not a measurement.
{"formula": "Ca2Au12Zn5", "space_group": "R-3m", "property": "Mössbauer parameters", "of": {"nucleus": "197Au"}, "method": {"name": "r²SCAN", "program": "dft", "known_error": "Those of linear gold(I) were 11 to 38% too small, and those of square-planar gold(III) up to 1.9 mm/s off, most of all where the measured one is near zero."}, "notes": ["Spin–orbit coupling is left out, which can move the gradients at and beside Au. In our tests it moved some heavy elements' by next to nothing, and Bi's in Bi₂Se₃ by over half."], "values": {"sites": {"Au1": {"isomer_shift_mm_per_s": null, "quadrupole_splitting_mm_per_s": -1.37, "Vzz_1e21_V_per_m2": -12.9, "asymmetry": 0.02, "Vzz_axis": "along c"}, "Au2": {"isomer_shift_mm_per_s": null, "quadrupole_splitting_mm_per_s": 2.02, "Vzz_1e21_V_per_m2": 18.3, "asymmetry": 0.51, "Vzz_axis": "at 64° to its shortest bond (to Zn)"}}}, "structure": {"cell": {"a": 9.329, "c": 13.951}, "sites": [["Ca", "6c", 0, 0, 0.3488], ["Au", "18f", 0.3061, 0, 0], ["Au", "18h", 0.1556, 0.8444, 0.1805], ["Zn", "6c", 0, 0, 0.0963], ["Zn", "9d", 0.5, 0, 0.5]], "relaxed_in": "r²SCAN", "starting_structure": "a calculated one from the Alexandria database"}, "ground_state": {"method": "r²SCAN", "program": "dft", "energy_above_hull_meV_per_atom": 57, "magnetic_order": "none"}, "notes_on_the_results": {"notes": ["The parameters are for atoms at rest. Velocities are for the γ ray of 77.3 keV. The splitting has the sign of eQVzz, for the ground level's tabulated quadrupole moment Q of +547 mb (Stone, IAEA, INDC(NDS)-0833, 2021). A site's number counts its element's sites in the structure's order.", "At Au1 the isomer shift comes out as +1.42 mm/s.", "At Au2 the isomer shift comes out as +1.71 mm/s.", "By Löwdin's projections in the DFT code, Au1's d orbitals hold 9.77 electrons, and dxy + dx²−y² − (dxz + dyz)/2 − dz² is +0.02, with z along the axis of Vzz; Au2's d orbitals hold 9.76 electrons, and dxy + dx²−y² − (dxz + dyz)/2 − dz² is −0.02, with z along the axis of Vzz. These counts move charge from anions to cations, so they compare only between sites with like neighbours, and to about 0.03 electron. A positive imbalance makes Vzz more positive, but uneven p orbitals, which aren't counted, often outweigh it.", "The isomer shift is against a source in Pt, from the density at the nucleus by a straight line that is fitted to the measured shifts of 12 sites. It misses those by nearly a fifth of their range, so the shift isn't given as a value."]}, "run_times": {"this_property": ["r²SCAN single point with electric field gradients (19 atoms, 9×9×9 k-mesh): 3.3 min on 4 vCPUs (Intel Xeon).", "r²SCAN single point with electric field gradients on a coarser k-mesh as a check (19 atoms, 7×7×7 k-mesh): 2.0 min on 4 vCPUs (Intel Xeon).", "r²SCAN single point (19 atoms, 7×7×7 k-mesh): 44 s on 16 vCPUs (Intel Xeon).", "Together these used 33 vCPU-minutes."]}}